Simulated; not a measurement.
{"formula": "Mo2BC", "space_group": "Cmcm", "property": "the elastic constants, and the bulk, shear and Young's moduli", "method": {"name": "small strains, starting from the crystal as relaxed in PBEsol", "program": "our DFT code", "run_in": "PBEsol", "as_run": ["Our DFT code strained the relaxed crystal, in PBEsol."], "in_general": "The cell is strained slightly along each independent direction, its atoms are relaxed, and the elastic constants are read from the stresses, in the ground state's own method and magnetic order. The moduli are Hill's means for a dense polycrystal at 0 K. They say how a perfect crystal gives at first, and nothing of when it yields or breaks. Our DFT code, VASP or ABINIT gives the forces and stresses, and our own scripts fit the constants to them. Outside our DFT code they also relax the atoms, and they correct VASP's stress for its cutoff."}, "notes": ["Our DFT code strained the relaxed crystal, in PBEsol."], "values": {"bulk_modulus_in_GPa": 340, "shear_modulus_in_GPa": 200, "Young's_modulus_in_GPa": 502}, "structure": {"cell": {"a": 3.079, "b": 17.349, "c": 3.047}, "sites": [["Mo", "4c", 0, 0.072, 0.25], ["Mo", "4c", 0, 0.3146, 0.25], ["B", "4c", 0, 0.4717, 0.25], ["C", "4c", 0, 0.1914, 0.25]], "relaxed_in": "PBEsol", "starting_structure": "a calculated one from the Materials Project"}, "notes_on_the_results": {"notes": ["Elastic constants in GPa (atoms relaxed under strains of about 2%, x along a and y in the plane of a and b): C₁₁ = 560, C₁₂ = 217, C₁₃ = 235, C₂₂ = 593, C₂₃ = 203, C₃₃ = 595, C₄₄ = 183, C₅₅ = 281, C₆₆ = 188.", "A polycrystal, by Hill's mean: bulk modulus 340 GPa, shear modulus 200 GPa, Young's modulus 502 GPa, Poisson's ratio 0.25."]}, "run_times": {"this_calculation": ["Our DFT code, PBEsol relaxation in a fixed cell for the elastic constants, 6 runs (8 atoms, 22×22×22 k-mesh): from 64 s (4 steps) to 3.5 min (5 steps) on 16 vCPUs, summing to 11 min."]}}